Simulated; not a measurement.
{"formula": "Zr2NiAl", "space_group": "P2_1/m", "property": "plasma frequency and Fermi velocity", "method": {"name": "r²SCAN", "program": "The DFT code and BoltzTraP2 26.3.1", "known_error": "In our tests on 28 metals, its plasma frequencies missed the measured ones by 13% in the median and were mostly too high, most of all in the magnets Fe and FeSn, at 1.7 and 2.6 times the measured."}, "notes": ["BoltzTraP2 interpolated the bands from 1068 irreducible k-points. The sums over the Fermi surface are at 300 K, without spin–orbit coupling. The plasma frequency is Drude's, unscreened. All electrons are taken to have one mean free path λ, which isn't calculated. Correlations that make electrons heavier are left out."], "structure": {"cell": {"a": 5.71, "b": 4.516, "c": 5.76, "beta": 108.03}, "sites": [["Zr", "2e", 0.1335, 0.25, 0.4271], ["Zr", "2e", 0.751, 0.25, 0.8728], ["Ni", "2e", 0.2448, 0.25, 0.8984], ["Al", "2e", 0.593, 0.25, 0.303]], "relaxed_in": "r²SCAN", "starting_structure": "a calculated one from the Alexandria database"}, "values": {"plasma_frequency_eV": 3.03, "rms_fermi_velocity_1e5_m_per_s": 2.95, "resistivity_times_mean_free_path_1e-16_ohm_m2": 17.2, "lowest_plasma_frequency_eV": 2.17, "highest_plasma_frequency_eV": 3.53, "resistivity_times_mean_free_path_along_best_axis_1e-16_ohm_m2": 12.6, "resistivity_times_mean_free_path_along_worst_axis_1e-16_ohm_m2": 29.9}, "ground_state": {"method": "r²SCAN", "program": "dft", "energy_above_hull_meV_per_atom": 74, "magnetic_order": "none"}, "notes_on_the_results": {"notes": ["The plasma frequency is 3.53 eV along b, 3.22 along a and 2.17 normal to the ab plane, with a root mean square of 3.03. On their own k-mesh, these sums have 0.71 states per eV and atom at the Fermi level.", "The resistivity times λ is 12.6 × 10⁻¹⁶ Ω m² along b, 16.3 along a and 29.9 normal to the ab plane, with a harmonic mean of 17.2."]}, "run_times": {"this_property": ["r²SCAN single point with band energies, 5 runs (8 atoms, 288 k-points): from 7 s (bands at 430 k-points) to 23 s (bands at 1,068 k-points) on 16 vCPUs, summing to 69 s.", "BoltzTraP2, band interpolation and Boltzmann transport, 3 runs (8 atoms, 6 bands): from 4 s (150 irreducible k-points) to 8 s (1,068 irreducible k-points) on 4 vCPUs (AMD EPYC), summing to 17 s.", "Together these used 20 vCPU-minutes."]}}